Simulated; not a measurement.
{"formula": "YScO2Te", "space_group": "P2_1/m", "property": "elastic stiffness", "method": {"name": "r²SCAN, from the stresses under strains of about 1% with the atoms relaxed, at 0 K", "program": "dft", "known_error": "In our tests of r²SCAN on semiconductors and insulators without moments, the bulk modulus was typically 6% from the measured one (167 crystals), and the shear modulus 4%, mostly too high (57)."}, "notes": ["The constants are the independent ones, in Voigt's notation, with x along a and y in the plane of a and b.", "The first three moduli are a polycrystal's, as Hill's means of Reuss's and Voigt's bounds, and they give the sound speeds and the Debye temperature. The hydrostatic bulk modulus is a single crystal's, in the limit of zero pressure. The minimum conductivity is Cahill's estimate of what vibrations alone would carry in the same solid fully disordered, at high temperature, and isn't the crystal's.", "An elastically stable crystal can still have unstable vibrations.", "The values leave out spin–orbit coupling.", "The remaining notes are on the crystal's structure and ground state.", "The gap in r²SCAN is typically 20 to 30% too narrow, by our tests."], "caution": "Some of these results are doubtful; see the notes after them.", "values": {"bulk_modulus_GPa": 90.6, "shear_modulus_GPa": 38.4, "young_modulus_GPa": 101, "poisson_ratio": 0.31, "elastically_stable": true, "elastic_constants_GPa": {"C11": 139, "C12": 40.7, "C13": 61.6, "C22": 176, "C23": 65.1, "C33": 181, "C44": 74.9, "C55": 38.5, "C66": 13.6, "C15": 9.3, "C25": 7.3, "C35": -4.8, "C46": -13.0}, "density_g_per_cm3": 5.21, "hydrostatic_bulk_modulus_GPa": 88.9, "bulk_modulus_bounds_GPa": [88.9, 92.3], "shear_modulus_bounds_GPa": [29.5, 47.3], "universal_anisotropy_index": 3.0, "bulk_over_shear_modulus": 2.36, "young_moduli_along_x_y_z_GPa": [113, 148, 138], "linear_compressibilities_along_x_y_z_per_TPa": [5.18, 3.68, 2.39], "longitudinal_sound_speed_km_per_s": 5.22, "transverse_sound_speed_km_per_s": 2.72, "mean_sound_speed_km_per_s": 3.04, "debye_temperature_K": 341, "minimum_lattice_thermal_conductivity_W_per_m_K": 0.84}, "structure": {"cell": {"a": 6.634, "b": 3.987, "c": 7.454, "beta": 108.28}, "sites": [["Y", "2e", 0.177, 0.25, 0.4276], ["Sc", "2e", 0.1423, 0.25, 0.9147], ["O", "2e", 0.982, 0.25, 0.6309], ["O", "2e", 0.9812, 0.25, 0.1092], ["Te", "2e", 0.5409, 0.25, 0.2455]], "relaxed_in": "r²SCAN", "starting_structure": "a calculated one from the Alexandria database"}, "ground_state": {"method": "r²SCAN", "program": "dft", "energy_above_hull_meV_per_atom": 4, "magnetic_order": "none"}, "notes_on_the_results": {"notes": ["The crystal is so anisotropic that its polycrystal's shear modulus, and what follows from that, is only a rough guide."]}, "run_times": {"this_property": ["r²SCAN relaxation in a fixed cell for the elastic constants, 9 runs (10 atoms, 100 k-points): from 9 s (3 steps) to 18 s (6 steps) on 16 vCPUs (AMD EPYC), summing to 2.0 min."]}}